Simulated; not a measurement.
{"formula": "Sr2BiGaS5", "space_group": "Cmc2_1", "property": "large polarons", "method": {"name": "r²SCAN+rVV10, by Fröhlich's model and Feynman's solution of it, from the band masses, the Born charges and the vibrations at Γ, with the response to a field in r²SCAN", "program": "dft", "known_error": "In our tests on six simple semiconductors and halides, the electrons' coupling lay within 20% of the value that follows from measurements in five (listed by Devreese, arXiv:cond-mat/0004497) and was half of it in CuCl (whose measured phonon we took from memory), and holes, edges of d or f bands and compounds of Pb, Bi or Po weren't tested."}, "notes": ["Spin–orbit coupling is left out. Where an edge is made of the levels of Bi, other than s levels, it can change that carrier's mass severalfold, and the other values change with the mass.", "Masses are in electron masses, at the polar phonons' energy from each band edge, and α is the Fröhlich coupling. The model leaves out short-range forces, which can trap a carrier whatever its α.", "Here k is in the reciprocal vectors of the cell that is given."], "caution": "The crystal's structure or ground state is in some doubt; see the notes after the results.", "values": {"electron_frohlich_coupling": 1.51, "electron_polaron_binding_meV": 43, "electron_polaron_mass_m_e": 0.44, "hole_frohlich_coupling": 2.33, "hole_polaron_binding_meV": 67, "hole_polaron_mass_m_e": 1.4, "mean_longitudinal_polar_phonon_meV": 28}, "structure": {"cell": {"a": 3.958, "b": 17.678, "c": 12.447}, "sites": [["Sr", "4a", 0, 0.1125, 0], ["Sr", "4a", 0, 0.1258, 0.3531], ["Bi", "4a", 0, 0.2044, 0.6498], ["Ga", "4a", 0, 0.4492, 0.2617], ["S", "4a", 0, 0.0275, 0.6642], ["S", "4a", 0, 0.2875, 0.9975], ["S", "4a", 0, 0.3242, 0.3153], ["S", "4a", 0, 0.3506, 0.6747], ["S", "4a", 0, 0.4922, 0.9203]], "relaxed_in": "r²SCAN+rVV10", "starting_structure": "a calculated one from the Alexandria database"}, "ground_state": {"method": "r²SCAN+rVV10", "program": "dft", "energy_above_hull_meV_per_atom": 4, "magnetic_order": "none"}, "notes_on_the_results": {"notes": ["ε∞ is 6.25 and ε₀ is 20.2, and 1/ε∞ − 1/ε₀, as a mean over directions, is 0.110. The longitudinal polar modes that screen most lie between 13 and 41 meV. One mean stands for them only roughly.", "Electrons, at Γ: the conductivity mass is 0.32, and α uses ⟨√m⟩² = 0.37. Summed over the polar modes, α is 1.51, and with a mean phonon of 28 meV the length √(ħ/2mω) is 19.3 Å. The polaron is bound by 43.0 meV, and its mass is 0.44. With the band's anisotropy, the coupling is taken to add to the polaron's mass as α = 1.77 would in a round band. By direction and band, the masses run from about 0.16 to 0.87 or more, so one mass stands for them only roughly.", "Holes, at a point near k = (0.2, 1, 0): the conductivity mass is 0.86, and α uses ⟨√m⟩² = 0.87. Summed over the polar modes, α is 2.33, and with a mean phonon of 28 meV the length √(ħ/2mω) is 12.5 Å. The polaron is bound by 67.4 meV, and its mass is 1.4.", "The remaining notes are on the crystal's structure and ground state.", "Spin–orbit coupling narrows the gap in r²SCAN+rVV10 little, if at all. In our tests on such compounds of Pb, Bi or Po, that gap was typically 20 to 30% narrower than HSE06's, which may itself be too wide."]}, "run_times": {"this_property": ["r²SCAN+rVV10 finite-difference Γ-point phonons with their ground state (18 atoms, 40 k-points): 2.7 min on 16 vCPUs (AMD EPYC).", "r²SCAN DFPT permittivity and Born charges with their ground state (18 atoms, 40 k-points, further k-points of its own for the field's response): 69 s on 16 vCPUs (AMD EPYC).", "r²SCAN+rVV10 single point with band energies, 2 runs (18 atoms, 24 k-points): 13 s (bands at 56 k-points) and 31 s (bands at 99 k-points) on 16 vCPUs (AMD EPYC).", "r²SCAN+rVV10 single point with band energies (18 atoms, 24 k-points, bands at 1 k-point): 13 s on 4 vCPUs (Intel Xeon).", "Together these used 74 vCPU-minutes."]}}